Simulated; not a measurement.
{"material": "amorphous SiO₂/largely crystalline HfO₂ with an oxide layer of Ba, at 3.6×10¹⁴ cations/cm²", "family": "thinner and thicker dipole layers between amorphous silica and largely crystalline hafnia", "design": {"dopant": "Ba", "codopant": null, "share": 50, "cations": 4}, "added_cations_1e14_per_cm2": {"Ba": 3.63}, "method": "Learned potentials made this structure. NEP89 quenched the two films, and PET-MAD relaxed them, and then, with every mass set to 25 u, melted the middle of the stack at 5000 K, held it at 3200 K for 4.5 ps, cooled it to 1400 K in 9 ps and then to 100 K, and relaxed it. r²SCAN at 500 eV (PAW, Γ point, dipole correction) then relaxed it for up to 12 steps, towards 0.12 eV/Å. Atoms tagged 0 stayed where the potentials put them, and those tagged 2 moved as one body. The undoped stacks' and crystalline oxides' values were calculated beforehand in the DFT code, with the same PAW files. A threshold shift is the vacuum step of a blank, which is the same stack with a layer of HfO₂, less this stack's. The blank's layer has as many cations as this one. What HSE06 adds to the blank is taken from a blank with eight. No cell was tested for whether bonds still join the silica to the hafnia.", "check_against_measurements": "At this dose the method failed its check. With La, Al and Y, mean shifts from the blank were 0.165 V off, where predicting no shift gives 0.166, though the three came out in the measured order. From the stack with no layer, which wasn't the check's zero, they were 0.05 V off. The measured values were interpolated or scaled from other doses, and the other elements and quantities are unchecked at this one. No measured shift was compared for Ba.", "limits": "There is no silicon channel, gate metal or fixed charge, and the layer was put at the interface by hand. The potentials have no explicit long-range electrostatics. PET-MAD's energies favour large dipoles more than r²SCAN's do, so it probably exaggerates differences between layers. The slab's free faces can set its gap. The melt's height is fixed by an assumed volume for each oxide, which the added thickness mostly repeats.", "note": "This is one small glass. Its step scatters from glass to glass by 0.6 to 1.2 V, depending on the layer, so only the mean of many is a prediction. A state's shares are as the DFT code divides it among the atoms, and another division would give other shares.", "zero_of_the_shifts": "The blank only adds HfO₂ to HfO₂, which should shift nothing, yet its vacuum step lies 0.21 ± 0.05 V from that of the stack with no layer, for an unknown cause. So the zero of these shifts is unsure by about that much, and those from the blank were mostly more negative than the measured ones.", "threshold_shift_of_all_cells_V": {"mean": -0.871, "standard_error": 0.087, "cells": 127, "mean_from_the_stack_with_no_layer": -0.658}, "r2SCAN": {"vacuum_step_hafnia_less_silica_eV": -0.762, "slab_gap_eV": 4.304, "highest_filled_state_shares": {"O": 0.95, "Si": 0.01, "Hf": 0.04, "Ba": 0.0}, "lowest_empty_state_shares": {"O": 0.41, "Si": 0.0, "Hf": 0.59, "Ba": 0.0}, "threshold_shift_V": -0.66, "largest_force_left_eV_per_angstrom": 0.116, "dopants": {"Ba": {"effective_coordination_number": 5.45, "oxygen_bond_angstrom": 2.732, "share_of_its_oxygens_on_Si": 0.68, "share_of_its_oxygens_on_Hf": 0.58}}, "Si_O_Si_bridges": 42, "oxygens_on_one_Si": 12, "O_O_bonds": 0}, "HSE06_on_that_structure": {"vacuum_step_hafnia_less_silica_eV": -0.852, "slab_gap_eV": 5.343}, "structure_from_the_learned_potentials": {"cell_angstrom": [10.5, 10.5, 28.0], "elements": "O Si Si Si O O O Si O O O O O O O Si O O Si Si O O Si O O Si O O Si O Si O Si O Si O O O Si O O O O O Si Si O O O Si O O O O Si O O Si O O O O O Si O Si O Si Si Si O O O O Hf O O O Hf Hf O Hf O Hf Hf O O Hf O O O O Hf O O O O Hf Hf O O O Hf O O Hf O O O O Hf O Hf Hf O O Hf Hf Hf O O O O O O O O O Hf O O Hf Hf Hf Hf O O O O Hf O O O O Ba O Ba Ba O Ba O O", "tags": "00010101100101010011101101110001011110000001000010010101011110101100010112121211111222221212111212222222112122211212121121221211112122121122211111111111", "positions_angstrom": [[7.743, 0.365, 5.538], [9.655, 6.299, 8.156], [7.18, 1.645, 6.413], [8.608, 6.87, 11.034], [1.966, 5.513, 5.74], [2.941, 3.9, 9.742], [10.245, 7.582, 7.371], [2.0, 9.24, 10.349], [0.84, 10.317, 10.697], [6.762, 8.245, 5.343], [7.498, 1.3, 7.991], [8.042, 2.8, 12.253], [8.402, 5.485, 7.506], [4.479, 1.222, 12.953], [0.429, 5.288, 8.078], [8.716, 1.397, 12.0], [3.124, 0.401, 6.764], [3.268, 7.054, 7.502], [0.574, 0.353, 13.813], [2.045, 3.755, 11.086], [7.147, 6.17, 11.005], [9.973, 4.476, 5.786], [5.618, 6.852, 11.088], [4.845, 6.034, 12.188], [5.882, 6.712, 7.331], [0.859, 6.589, 11.916], [5.936, 8.425, 11.544], [7.142, 10.15, 10.066], [1.796, 0.036, 7.634], [5.55, 1.588, 6.213], [4.544, 6.226, 8.089], [2.061, 0.637, 13.161], [3.195, 3.532, 8.18], [9.25, 6.807, 9.584], [6.019, 3.979, 15.841], [9.978, 1.307, 13.055], [1.985, 3.777, 15.356], [1.057, 1.199, 8.528], [6.973, 10.341, 8.54], [4.412, 6.795, 5.204], [4.245, 4.676, 7.706], [9.366, 8.758, 5.352], [4.045, 2.17, 8.289], [2.868, 3.411, 12.415], [7.913, 9.271, 5.932], [8.308, 4.665, 6.109], [7.144, 5.593, 5.305], [2.264, 9.379, 8.68], [7.381, 3.889, 15.037], [2.872, 6.86, 5.924], [5.365, 10.351, 8.182], [4.862, 6.627, 9.646], [7.734, 9.245, 7.581], [1.421, 7.796, 10.93], [6.051, 6.814, 5.719], [0.97, 2.582, 10.771], [7.751, 3.126, 6.083], [7.25, 9.394, 11.459], [8.51, 8.407, 11.496], [9.322, 1.255, 10.466], [3.278, 9.738, 11.242], [1.903, 3.441, 7.168], [9.719, 6.257, 12.02], [0.908, 4.65, 6.646], [1.368, 5.198, 11.297], [3.529, 10.384, 12.768], [0.64, 10.018, 6.663], [0.274, 8.526, 6.172], [4.538, 0.976, 7.331], [0.412, 1.241, 10.058], [1.712, 7.989, 5.534], [7.629, 0.151, 12.434], [4.056, 9.275, 13.777], [2.154, 5.787, 20.975], [9.73, 2.392, 18.742], [10.127, 2.292, 20.768], [2.892, 2.094, 18.075], [2.155, 9.287, 20.978], [1.769, 0.67, 17.044], [5.133, 5.722, 18.6], [5.763, 2.7, 16.843], [10.008, 5.738, 18.712], [3.74, 7.251, 18.496], [3.62, 9.286, 22.375], [6.285, 0.543, 21.273], [7.4, 2.294, 20.976], [4.872, 5.792, 20.791], [6.285, 7.541, 21.274], [0.452, 2.418, 17.184], [4.915, 0.54, 22.748], [8.289, 9.435, 16.996], [7.73, 4.043, 22.792], [4.899, 9.091, 18.507], [6.008, 4.005, 19.225], [8.86, 4.17, 18.349], [7.397, 9.292, 20.978], [2.087, 7.623, 15.744], [3.62, 2.286, 22.375], [8.877, 2.291, 22.356], [10.169, 7.541, 22.723], [7.729, 0.544, 22.791], [10.126, 5.79, 20.768], [3.619, 5.786, 22.373], [4.872, 9.292, 20.792], [0.757, 7.591, 19.214], [9.66, 9.54, 18.578], [2.472, 7.536, 22.792], [3.335, 1.157, 15.689], [2.472, 4.036, 22.791], [4.916, 7.538, 22.748], [1.04, 0.536, 21.256], [8.828, 7.384, 18.481], [0.26, 7.867, 15.016], [1.04, 4.036, 21.253], [0.822, 4.029, 19.203], [2.472, 0.536, 22.796], [4.802, 2.419, 18.585], [8.877, 5.79, 22.356], [1.89, 3.913, 17.386], [3.683, 4.458, 18.099], [10.17, 4.038, 22.724], [5.516, 0.519, 18.882], [10.168, 0.541, 22.724], [4.916, 4.04, 22.75], [6.222, 7.507, 19.052], [4.873, 2.293, 20.792], [3.063, 9.636, 17.784], [5.716, 8.614, 16.714], [2.007, 7.832, 17.696], [0.492, 9.194, 16.985], [2.155, 2.285, 20.978], [7.6, 7.686, 16.941], [1.04, 7.537, 21.254], [8.876, 9.29, 22.356], [3.167, 2.57, 14.315], [7.399, 5.792, 20.976], [8.657, 0.753, 18.8], [8.998, 7.066, 15.56], [7.73, 7.541, 22.79], [6.285, 4.042, 21.274], [10.125, 9.291, 20.768], [4.787, 3.77, 14.696], [0.73, 0.461, 18.993], [0.96, 5.802, 17.294], [4.035, 6.808, 14.444], [5.899, 5.475, 16.65], [5.661, 3.524, 11.979], [5.807, 0.312, 15.258], [0.699, 0.852, 15.309], [9.618, 3.96, 14.238], [0.067, 9.332, 13.753], [1.169, 6.762, 13.49]]}, "structure_after_r2SCAN": {"cell_angstrom": [10.5, 10.5, 28.0], "elements": "O Si Si Si O O O Si O O O O O O O Si O O Si Si O O Si O O Si O O Si O Si O Si O Si O O O Si O O O O O Si Si O O O Si O O O O Si O O Si O O O O O Si O Si O Si Si Si O O O O Hf O O O Hf Hf O Hf O Hf Hf O O Hf O O O O Hf O O O O Hf Hf O O O Hf O O Hf O O O O Hf O Hf Hf O O Hf Hf Hf O O O O O O O O O Hf O O Hf Hf Hf Hf O O O O Hf O O O O Ba O Ba Ba O Ba O O", "tags": "00010101100101010011101101110001011110000001000010010101011110101100010112121211111222221212111212222222112122211212121121221211112122121122211111111111", "positions_angstrom": [[7.743, 0.365, 5.538], [9.655, 6.299, 8.156], [7.18, 1.645, 6.413], [8.572, 6.844, 11.004], [1.966, 5.513, 5.74], [2.914, 3.876, 9.722], [10.245, 7.582, 7.371], [1.994, 9.166, 10.325], [0.854, 10.258, 10.682], [6.762, 8.245, 5.343], [7.498, 1.3, 7.991], [8.15, 2.774, 12.154], [8.402, 5.485, 7.506], [4.461, 1.07, 12.957], [0.429, 5.288, 8.078], [8.744, 1.332, 11.954], [3.124, 0.401, 6.764], [3.268, 7.054, 7.502], [0.534, 0.118, 13.682], [2.042, 3.678, 11.067], [7.12, 6.143, 10.962], [9.973, 4.476, 5.786], [5.593, 6.818, 11.087], [4.846, 5.974, 12.182], [5.882, 6.712, 7.331], [0.827, 6.5, 11.835], [5.92, 8.391, 11.554], [7.128, 10.106, 10.057], [1.796, 0.036, 7.634], [5.55, 1.588, 6.213], [4.544, 6.226, 8.089], [2.045, 0.473, 13.11], [3.195, 3.532, 8.18], [9.22, 6.853, 9.553], [5.9, 3.777, 15.677], [9.994, 1.182, 13.01], [1.692, 3.458, 15.135], [1.057, 1.199, 8.528], [6.973, 10.341, 8.54], [4.412, 6.795, 5.204], [4.245, 4.676, 7.706], [9.366, 8.758, 5.352], [4.045, 2.17, 8.289], [2.894, 3.293, 12.355], [7.913, 9.271, 5.932], [8.308, 4.665, 6.109], [7.144, 5.593, 5.305], [2.264, 9.379, 8.68], [7.145, 3.701, 14.691], [2.872, 6.86, 5.924], [5.365, 10.351, 8.182], [4.832, 6.637, 9.64], [7.734, 9.245, 7.581], [1.394, 7.71, 10.854], [6.051, 6.814, 5.719], [0.945, 2.519, 10.776], [7.751, 3.126, 6.083], [7.227, 9.36, 11.456], [8.482, 8.368, 11.505], [9.321, 1.146, 10.414], [3.286, 9.613, 11.214], [1.903, 3.441, 7.168], [9.681, 6.168, 11.939], [0.908, 4.65, 6.646], [1.332, 5.102, 11.254], [3.53, 10.231, 12.743], [0.64, 10.018, 6.663], [0.274, 8.526, 6.172], [4.538, 0.976, 7.331], [0.417, 1.181, 10.052], [1.712, 7.989, 5.534], [7.613, 0.132, 12.413], [4.027, 9.115, 13.75], [1.847, 5.447, 20.739], [9.493, 2.065, 18.483], [9.82, 1.952, 20.532], [2.63, 1.878, 18.043], [1.848, 8.948, 20.742], [1.643, 0.414, 16.958], [4.884, 5.417, 18.388], [5.718, 2.46, 16.64], [9.743, 5.403, 18.476], [3.481, 6.926, 18.309], [3.313, 8.946, 22.139], [5.978, 0.204, 21.037], [7.093, 1.955, 20.74], [4.565, 5.453, 20.555], [5.978, 7.202, 21.038], [0.254, 2.103, 16.966], [4.608, 0.2, 22.512], [7.992, 9.084, 16.717], [7.424, 3.704, 22.556], [4.658, 8.749, 18.274], [5.701, 3.68, 19.006], [8.611, 3.83, 18.074], [7.09, 8.953, 20.742], [1.889, 7.373, 15.61], [3.313, 1.946, 22.139], [8.57, 1.952, 22.12], [9.862, 7.202, 22.487], [7.422, 0.205, 22.555], [9.818, 5.451, 20.532], [3.312, 5.447, 22.137], [4.565, 8.952, 20.556], [0.442, 7.235, 18.996], [9.356, 9.201, 18.325], [2.165, 7.196, 22.556], [3.275, 1.03, 15.702], [2.165, 3.697, 22.555], [4.608, 7.198, 22.512], [0.733, 0.197, 21.02], [8.541, 7.032, 18.208], [0.078, 7.723, 14.868], [0.733, 3.697, 21.017], [0.561, 3.73, 18.964], [2.165, 0.196, 22.56], [4.598, 2.096, 18.3], [8.57, 5.451, 22.12], [1.656, 3.637, 17.158], [3.529, 4.202, 17.592], [9.864, 3.698, 22.488], [5.275, 0.192, 18.586], [9.861, 0.202, 22.488], [4.608, 3.7, 22.514], [5.956, 7.186, 18.845], [4.566, 1.954, 20.556], [2.8, 9.315, 17.644], [5.455, 8.246, 16.48], [1.748, 7.516, 17.537], [0.181, 8.792, 16.792], [1.848, 1.946, 20.742], [7.356, 7.291, 16.652], [0.732, 7.198, 21.018], [8.569, 8.951, 22.12], [3.074, 2.356, 14.232], [7.092, 5.452, 20.74], [8.397, 0.442, 18.474], [8.818, 6.775, 15.272], [7.423, 7.201, 22.554], [5.978, 3.702, 21.038], [9.818, 8.952, 20.532], [4.561, 3.684, 14.673], [0.451, 0.124, 18.775], [0.699, 5.49, 17.059], [3.923, 6.646, 14.425], [5.903, 5.264, 16.513], [5.732, 3.474, 12.178], [5.856, 0.057, 15.227], [0.656, 0.381, 15.233], [9.548, 4.004, 14.096], [-0.014, 9.118, 13.488], [1.121, 6.627, 13.402]]}, "run_times": ["melt and quench of 2 cells with the learned potential PET-MAD, 64 runs (152 atoms): 2,449 to 5,325 s each on 4 vCPUs (AMD EPYC, Intel Xeon).", "r²SCAN relaxation, 127 runs (152 atoms): 85 to 1,193 s each on 16 vCPUs (AMD EPYC, Intel Xeon).", "HSE06 single point, 4 runs (152 atoms): 328 to 542 s each on 16 vCPUs (AMD EPYC)."]}